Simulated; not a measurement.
{"formula": "Sr2FeRuO6", "space_group": "C2/m", "property": "surface energy and band edges", "of": {"face": "(1 1 -2)", "terminations": ["O, with Ru at 0.49 Å beneath it as cut", "SrO, with O at 0.18 Å and Fe at 0.56 Å beneath it as cut"]}, "method": {"name": "r²SCAN+U (U = 2.5 eV on Fe) on a slab, with HSE06 for the band edges that are marked so", "program": "dft"}, "notes": ["The cut breaks 27.5 Sr–O (2.54 to 3.04 Å), 5.9 Fe–O (1.98 to 2.01 Å) and 3.9 Ru–O (1.95 Å) bonds per nm², for the two new faces together.", "The slab's two sides differ, so its energy and stress are their means, and any pair of numbers is in the order of the terminations.", "With a U, the d or f electrons at a face may have several states, and no other was sought.", "The slab is bare and stoichiometric. A learned potential (PET-OMat) chose its cut and starting positions, from which r²SCAN+U relaxed it, with its middle held.", "The remaining notes are on the crystal's structure and ground state.", "r²SCAN+U can choose the wrong magnetic order, or give one to a crystal that really has none."], "caution": "Some of these results are doubtful; see the notes after them.", "values": {"mean_surface_energy_J_per_m2": null, "ionisation_energy_eV": null, "electron_affinity_eV": null}, "structure": {"cell": {"a": 9.604, "b": 5.537, "c": 5.577, "beta": 125.46}, "sites": [["Sr", "4i", 0.2498, 0, 0.7485], ["Fe", "2a", 0, 0, 0], ["Ru", "2d", 0, 0.5, 0.5], ["O", "4i", 0.2532, 0, 0.2094], ["O", "8j", 0.0226, 0.2526, 0.2765]], "relaxed_in": "r²SCAN+U (U = 2.5 eV on Fe)", "starting_structure": "a calculated one from the Alexandria database", "slab": {"atoms": 100, "thickness_A": 23.7, "surface_cell": {"a": 5.55, "b": 9.57, "gamma": 106.6}}}, "ground_state": {"method": "r²SCAN+U", "program": "dft", "energy_above_hull_meV_per_atom": 0, "magnetic_order": "antiferromagnetic"}, "notes_on_the_results": {"notes": ["The slab, or the cell that it's set against, may not have kept the crystal's state of spins and orbitals, since the slab has under a quarter of that cell's gap. So its figures are unreliable, and none is given as a value.", "The remaining notes are on the crystal's structure and ground state.", "In its magnetic order, a distortion strains the crystal by up to 0.2% and shifts atoms by up to 0.06 Å, which is averaged out in the structure that is given.", "The crystal has moments on Ru, which has no U, and in our tests on such compounds the gap in r²SCAN+U was typically a third of HSE06's.", "The ground state leaves out spin–orbit coupling, which is strong on Ru, and can change or remove the moments, and with them the order and any gap."], "on_the_method": {"known_error": "None applies, since it gives no value."}}, "run_times": {"this_property": ["The learned potential PET-OMat, first guess at the structure, which DFT may not use (20 atoms): 10 s on 4 vCPUs (AMD EPYC).", "The learned potential PET-OMat, screening and relaxations of candidate slabs, 4 runs: from 66 s (at most 96 atoms, 1 face) to 4.3 min (at most 200 atoms, 1 face) on 16 vCPUs, summing to 11 min.", "r²SCAN+U single point, 28 runs (spin-polarised): from 26 s (20 atoms, 72 k-points) to 50 min (100 atoms, 60 k-points, cell with vacuum) on 16 vCPUs, summing to 5.9 h.", "r²SCAN+U single point, 2 runs (100 atoms, 60 k-points, spin-polarised, cell with vacuum): 21 to 29 min each on 32 vCPUs (Intel Xeon).", "r²SCAN+U relaxation in a fixed cell, 12 runs (spin-polarised, cell with vacuum): from 2.2 min (60 atoms, 6 k-points, 10 steps) to 53 min (100 atoms, 28 k-points, 18 steps) on 16 vCPUs (Intel Xeon), summing to 2.7 h.", "HSE06 single point (20 atoms, 32 k-points, spin-polarised): 62 s on 16 vCPUs (AMD EPYC).", "r²SCAN+U single point with band energies, 3 runs (spin-polarised): from 17 s (20 atoms, 32 k-points, bands at 1 k-point) to 26 min (100 atoms, 60 k-points, bands at 22 k-points, cell with vacuum) on 16 vCPUs (Intel Xeon), summing to 47 min.", "HSE06 single point, 4 runs (60 atoms, 12 k-points, spin-polarised, cell with vacuum): 11 to 25 min each on 16 vCPUs, summing to 67 min.", "Together these used 198 vCPU-hours.", "These runs were for 6 cuts of its faces together."]}}